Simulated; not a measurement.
{"formula": "Sr2MnTe2F2", "space_group": "P-4m2", "property": "effective masses", "method": {"name": "r²SCAN without spin–orbit coupling or phonons, as the bare bands' conductivity masses, averaged over each edge's carriers at 300 K", "program": "The DFT code and BoltzTraP2 26.3.1", "known_error": "We have no test on magnets, whose masses depend strongly on the functional."}, "notes": ["A carrier's mass is the harmonic mean over directions.", "The distance to the next band is the least at one k-point, among the states within 0.1 eV of the edge.", "Spin–orbit coupling on its heavy atoms can change the masses markedly.", "The moments are held in their order, which a real crystal may have lost at 300 K. Another order, even of nearly the same energy, can halve or double a heavy mass.", "Values are capped at 50 mₑ. A heavier mass is only rough, and the interpolation's noise can make it far too light.", "The remaining notes are on the crystal's structure and ground state.", "r²SCAN can choose the wrong magnetic order, or give one to a crystal that really has none."], "caution": "The crystal's structure or ground state is in some doubt; see the notes after the results.", "values": {"electron_mass_mₑ": 1.5, "electron_masses_by_direction_mₑ": {"in the ab plane": 1.1, "along c": 6.5}, "electron_density_of_states_mass_mₑ": 2.5, "effective_density_of_conduction_states_at_300_K_per_cm3": 1e+20, "distance_to_the_next_conduction_band_of_its_spin_eV": 0.0, "hole_mass_mₑ": 0.95, "hole_masses_by_direction_mₑ": {"in the ab plane": 0.63, "along c": "over 50"}, "hole_density_of_states_mass_mₑ": 1.9, "effective_density_of_valence_states_at_300_K_per_cm3": 6.6e+19, "distance_to_the_next_valence_band_of_its_spin_eV": 0.35}, "structure": {"cell": {"a": 4.254, "c": 9.516}, "sites": [["Sr", "2g", 0, 0.5, 0.3603], ["Mn", "1a", 0, 0, 0], ["Te", "2g", 0, 0.5, 0.8216], ["F", "1c", 0.5, 0.5, 0.5], ["F", "1d", 0, 0, 0.5]], "relaxed_in": "r²SCAN", "starting_structure": "a calculated one from the Open Quantum Materials Database"}, "ground_state": {"method": "r²SCAN", "program": "dft", "energy_above_hull_meV_per_atom": 5, "magnetic_order": "antiferromagnetic"}, "notes_on_the_results": {"notes": ["Holes: 0.63 mₑ in the ab plane and 2400 along c, with a harmonic mean of 0.95. Their density-of-states mass, with all bands and valleys, is 1.90 mₑ. At the edge's own wavevector, the next band of its spin lies 0.40 eV lower. Among the states within 0.1 eV of the edge, that vertical distance falls to about 0.35 eV.", "The magnetic cell is twice as large as the crystal's primitive cell. That folds the bands, so the next band can be the same one, brought from another wavevector.", "The remaining notes are on the crystal's structure and ground state.", "Without a U, the gap in r²SCAN of a compound with moments on an open d shell can be several times too narrow."]}, "run_times": {"this_property": ["r²SCAN single point with band energies, 6 runs (14 atoms, 108 k-points, spin-polarised): from 12 s (bands at 11 k-points) to 68 s (bands at 320 k-points) on 16 vCPUs (AMD EPYC), summing to 4.5 min.", "r²SCAN single point with band energies (14 atoms, 108 k-points, bands at 2 k-points, spin-polarised): 43 s on 4 vCPUs (AMD EPYC).", "BoltzTraP2, band interpolation and Boltzmann transport (14 atoms, 16 bands, 368 irreducible k-points): 12 s on 4 vCPUs (AMD EPYC).", "Together these used 76 vCPU-minutes."]}}